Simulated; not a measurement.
{"title": "On β-ZrF₄(100), SiCl₄ hands one Cl to one Zr atom that has 1 already, and leaves with one of the surface's halogen atoms", "sort": "barrier of a ligand exchange", "process": "A model of a step in thermal atomic layer etching. Materials and reagents are varied systematically, so this pair needn't be a known or workable etch.", "equation": "F* + SiCl₄ → Cl* + SiFCl₃", "notation": "A star marks what is bound to the surface. Each gas is the one written molecule, though some would condense or form dimers, as those of Al and Ga do strongly.", "surface": "β-ZrF₄(100). The reacting atom is one of the top Zr atoms, chosen for its low coordination. Before any exchange it has 6 F as neighbours, of which 1 F is terminal. Only paths that hand the ligand to that atom were searched. It already carries 1 Cl in place of as many of the surface's F, in the lowest form that a search with the potential and DFT's relaxations found.", "series": [{"series": "On fluorides and fluorinated surfaces, SiCl₄ hands one Cl to a metal atom that has 1 already, and leaves with one of the surface's halogen atoms", "what_changes": "the surface", "here": "β-ZrF₄(100)"}, {"series": "On β-ZrF₄(100), a reagent hands one Cl to one Zr atom that has 1 already, and leaves with one of the surface's halogen atoms", "what_changes": "the reagent", "here": "SiCl₄"}, {"series": "On β-ZrF₄(100), SiCl₄ hands one Cl after another to one Zr atom", "what_changes": "the number that the atom has already", "here": 1}], "method": {"slab": "The slab was cut from the crystal, at r²SCAN+rVV10's lattice, as a stoichiometric and nonpolar one whose ending the learned potential PET-MAD chose. Both its sides were relaxed in r²SCAN+rVV10 before its lowest atoms were held. For this record DFT relaxed all but the 54 held atoms of the slab's 160 (Zr₃₂ClF₁₂₇), in a periodic cell of 12.59 by 12.59 Å at 75° (1.54 nm²) that is 30 Å high.", "dft": "Plane-wave PAW DFT, with a cutoff of 570 eV (around which the plane waves fade out), the Γ point alone, Gaussian smearing of 0.02 eV and a dipole correction. Each gas is one molecule in a box, at the same cutoff. Structures were converged on r²SCAN+rVV10's own forces, to 0.03 eV/Å unless a doubt says otherwise, by our optimiser, in which a learned potential only chooses the next point. Each energy is then a single point with a search for lower electronic states, magnetic ones included. The values in HSE06-D3(BJ), rev-vdW-DF2, RPBE and ωB97M-V are such single points on r²SCAN+rVV10's structures, and not those methods' own minima or saddles. RPBE has no dispersion term, so can put a state that dispersion binds, as it does a large adsorbed molecule, far too high.", "search": "Paths were searched with the potential PET-MAD (PET-MAD-S 1.6, learned from r²SCAN without spin), with D3(BJ) added. From 64 choices of reacting atoms it relaxed 202 poses with the bonds half made, tried to climb from 34 of them to saddles, and drove the bonds from 20 other starts, and found 33 paths, repeats included. The choices were of these sorts: Si goes to a terminal F that isn't bonded to that Zr atom; Si goes to a bridging F of the same Zr atom; Si goes to a bridging F that isn't bonded to that Zr atom. 6 of the lowest paths were then tried in DFT. The record gives one that runs downhill from the gas if there is one, and otherwise the lowest, preferring those without side reactions. Each saddle has a negative curvature in DFT, and was followed down on both sides. A lower path, or another reaction altogether, may exist. Any barrier between the gas and the path's start wasn't searched for in DFT. Where a path's products lie above its saddle, it was ranked mostly by their energy in the potential. The potential also searched for deeper bound states, from about 30 starts in which the ligand had already passed. In r²SCAN+rVV10, none had a rise to the products over 0.1 eV above the path's largest.", "zero_point_terms": "They are harmonic, from the vibrations of 14 atoms at and around the reacting bonds, with all the others held.", "warnings": "The optimiser's points go through the program's interface for dynamics, which can warn of a trajectory's energy whenever the search jumps to an unrelated structure. A real change of electronic state at a given structure shows against its single point, and is then listed as a doubt."}, "known_errors": ["This sort missed our check against the temperatures at which chlorosilanes begin to exchange Cl for F on fluoride powders, which tests only an order. Over 14 cases, the path's highest point over the free reagent in r²SCAN+rVV10 put 16 of 22 like pairs (73%) in the measured order, where the mark was 75% and chance gives 50%. No other reagent or sort of surface was tested. Si(CH₃)₄, which doesn't react, lay above SiCl₄ on 5 of the 5 fluorides that have both values, where the mark was 5 of 6. No single step's measured barrier was found.", "A search with twice the effort and another seed led DFT to a highest saddle or a product over 0.1 eV lower in 8 of 28 repeated cases (by up to 1.19 eV), and to another sort of outcome in 3. On bare oxides alone, it found a lower one in 4 of 7. A finer k-mesh changed 14 cases' energies by 0.003 eV on average (0.4% of their mean size), and by at most 0.01.", "Molecules and crystals passed our check of the changes between like cases, against measured or tabulated enthalpies, which include the vibrations that these energies lack. r²SCAN+rVV10's mean errors, with their shares of the enthalpies' mean size, were 0.17 eV (5%) for 19 sublimations of halides, 0.10 eV (9%) for 13 gaseous dimers and adducts, 0.31 eV (33%) for 9 gas reactions that each exchange two to four F for Cl (half of it from InF₃ alone) and 0.33 eV (35%) for 4 reactions that form gaseous acetylacetonates. In the first two groups its values mostly lie above the enthalpies. On r²SCAN+rVV10's structures the four shares were 4, 8, 50 and 52% in HSE06-D3(BJ); 11, 10, 39 and 46% in rev-vdW-DF2; 43, 42, 41 and 53% in RPBE; 4, 5, 35 and 24% in ωB97M-V.", "Energies are electronic ones, extrapolated to no smearing, with no zero-point, thermal or entropy terms and no spin–orbit coupling. They hold for this slab and coverage, and the slab's size wasn't varied for this case."], "reacting_bonds": {"site_and_mechanism": "Si goes to a terminal F that isn't bonded to that Zr atom", "bonds_to_form": ["Cl164–Zr25", "Si161–F143"], "bonds_to_break": ["Si161–Cl164"]}, "outcome": "One saddle was found on the path.", "values": [{"quantity": "barrier", "definition": "The energy of the saddle less that of the path's start.", "eV": {"r²SCAN+rVV10": 0.86, "HSE06-D3(BJ)": 0.89, "rev-vdW-DF2": 0.89, "RPBE": 1.16, "ωB97M-V": 0.88}, "agreement": "The slab's 4 methods with dispersion span 0.03 eV, or 3% of r²SCAN+rVV10's value.", "zero_point_term_to_add_eV": {"r²SCAN+rVV10": 0.0}}, {"quantity": "saddle's energy from the gas", "definition": "The energy of the saddle less that of the reactants apart. It's negative where the saddle lies below the gas's level.", "eV": {"r²SCAN+rVV10": 0.31, "HSE06-D3(BJ)": 0.32, "rev-vdW-DF2": 0.54, "RPBE": 1.82, "ωB97M-V": 0.3}, "agreement": "The slab's 4 methods with dispersion agree on the sign, and span 0.24 eV, or 77% of r²SCAN+rVV10's value. RPBE, without dispersion, has the same sign as r²SCAN+rVV10.", "zero_point_term_to_add_eV": {"r²SCAN+rVV10": 0.02}}, {"quantity": "reverse barrier", "definition": "The energy of the saddle less that of the path's end.", "eV": {"r²SCAN+rVV10": 0.82, "HSE06-D3(BJ)": 0.77, "rev-vdW-DF2": 0.73, "RPBE": 0.88, "ωB97M-V": 0.83}, "agreement": "The slab's 4 methods with dispersion span 0.10 eV, or 12% of r²SCAN+rVV10's value.", "zero_point_term_to_add_eV": {"r²SCAN+rVV10": -0.02}}, {"quantity": "largest rise", "definition": "Each method's own largest rise from one state to a later one, between the reactants and the products, among the states that it calculated. In r²SCAN+rVV10 it's from the path's start to the saddle.", "eV": {"r²SCAN+rVV10": 0.86, "HSE06-D3(BJ)": 0.89, "rev-vdW-DF2": 0.89, "RPBE": 1.82, "ωB97M-V": 0.88}, "agreement": "The slab's 4 methods with dispersion span 0.03 eV, or 3% of r²SCAN+rVV10's value.", "zero_point_term_to_add_eV": {"r²SCAN+rVV10": 0.0}}, {"quantity": "adsorption energy", "definition": "The energy of the path's start less that of the reactants apart. It's negative where the gas binds, before it reacts. Only places near the reacting sites were searched.", "eV": {"r²SCAN+rVV10": -0.55, "HSE06-D3(BJ)": -0.57, "rev-vdW-DF2": -0.35, "RPBE": 0.67, "ωB97M-V": -0.58}, "agreement": "The slab's 4 methods with dispersion agree on the sign, and span 0.23 eV, or 42% of r²SCAN+rVV10's value. RPBE, without dispersion, has the opposite sign to r²SCAN+rVV10.", "zero_point_term_to_add_eV": {"r²SCAN+rVV10": 0.02}}, {"quantity": "reaction energy", "definition": "The energy of the products apart less that of the reactants apart. It's negative where the step releases energy. The surface after was relaxed from this path's end, and may not be in its lowest form.", "eV": {"r²SCAN+rVV10": -0.06, "HSE06-D3(BJ)": 0.02, "rev-vdW-DF2": 0.09, "RPBE": 0.47, "ωB97M-V": -0.06}, "agreement": "The slab's 4 methods with dispersion disagree on the sign, and span 0.15 eV. RPBE, without dispersion, has the opposite sign to r²SCAN+rVV10.", "zero_point_term_to_add_eV": {"r²SCAN+rVV10": 0.02}}, {"quantity": "reaction energy before anything leaves", "definition": "The energy of the path's end less that of the reactants apart.", "eV": {"r²SCAN+rVV10": -0.51, "HSE06-D3(BJ)": -0.45, "rev-vdW-DF2": -0.19, "RPBE": 0.94, "ωB97M-V": -0.53}, "agreement": "The slab's 4 methods with dispersion agree on the sign, and span 0.34 eV, or 67% of r²SCAN+rVV10's value. RPBE, without dispersion, has the opposite sign to r²SCAN+rVV10.", "zero_point_term_to_add_eV": {"r²SCAN+rVV10": 0.04}}, {"quantity": "desorption energy of what leaves", "definition": "The energy of the products apart less that of the path's end. It includes the surface's relaxation afterwards, and no barrier to it was searched for.", "eV": {"r²SCAN+rVV10": 0.45, "HSE06-D3(BJ)": 0.47, "rev-vdW-DF2": 0.28, "RPBE": -0.48, "ωB97M-V": 0.47}, "agreement": "The slab's 4 methods with dispersion agree on the sign, and span 0.19 eV, or 42% of r²SCAN+rVV10's value. RPBE, without dispersion, has the opposite sign to r²SCAN+rVV10.", "zero_point_term_to_add_eV": {"r²SCAN+rVV10": -0.02}}, {"quantity": "reaction energy once the surface has settled", "definition": "The same equation's energy, with the surface after in the lowest form that a separate search found for the ligand on that atom. It was relaxed by DFT, at a cutoff of 570 eV throughout, and no path to it was calculated. This record's doubts don't cover that form.", "eV": {"r²SCAN+rVV10": -0.2, "rev-vdW-DF2": -0.1, "RPBE": 0.15, "HSE06-D3(BJ)": -0.18, "ωB97M-V": -0.2}, "agreement": "The slab's 4 methods with dispersion agree on the sign, and span 0.10 eV, or 50% of r²SCAN+rVV10's value. RPBE, without dispersion, has the opposite sign to r²SCAN+rVV10."}], "rate_constants": {"about": "log₁₀ of rates in s⁻¹ over one saddle at one site, by harmonic transition-state theory. Each takes its method's energies, and r²SCAN+rVV10's quantum vibrations of the atoms that the zero-point terms cover, with those under 50 cm⁻¹ raised to that. The spread is that of the methods with dispersion. It isn't the whole error, since tunnelling, other paths, anharmonic motion and the other atoms' entropy are left out. None is given where a barrier is too low for the theory, or from a molecule that the method binds by under 3kT. They haven't been checked against measurements, and aren't rates of growth or etching.", "tables": [{"of": "From the gas over the saddle. It's for a free site and an ideal gas at 1 Torr, and holds while adsorbed molecules mostly desorb again. None is given where they would mostly fill the site.", "rates": [{"celsius": 150, "log10_per_second": {"r²SCAN+rVV10": -4.3, "HSE06-D3(BJ)": -4.5, "rev-vdW-DF2": -7.1, "RPBE": -22.3, "ωB97M-V": -4.3}, "spread_in_decades": 2.8}, {"celsius": 250, "log10_per_second": {"r²SCAN+rVV10": -3.5, "HSE06-D3(BJ)": -3.6, "rev-vdW-DF2": -5.7, "RPBE": -18.0, "ωB97M-V": -3.4}, "spread_in_decades": 2.3}, {"celsius": 350, "log10_per_second": {"r²SCAN+rVV10": -2.8, "HSE06-D3(BJ)": -2.9, "rev-vdW-DF2": -4.7, "RPBE": -15.1, "ωB97M-V": -2.8}, "spread_in_decades": 1.9}]}, {"of": "From the path's start over the saddle. The molecule can desorb instead, so this doesn't rank gases by how readily they react.", "rates": [{"celsius": 150, "log10_per_second": {"r²SCAN+rVV10": 1.2, "HSE06-D3(BJ)": 0.9, "rev-vdW-DF2": 0.8, "RPBE": null, "ωB97M-V": 0.9}, "spread_in_decades": 0.4}, {"celsius": 250, "log10_per_second": {"r²SCAN+rVV10": 3.2, "HSE06-D3(BJ)": 2.9, "rev-vdW-DF2": 2.8, "RPBE": null, "ωB97M-V": 2.9}, "spread_in_decades": 0.4}, {"celsius": 350, "log10_per_second": {"r²SCAN+rVV10": 4.5, "HSE06-D3(BJ)": 4.2, "rev-vdW-DF2": 4.2, "RPBE": null, "ωB97M-V": 4.3}, "spread_in_decades": 0.3}]}, {"of": "Backwards from the path's end over the saddle. The molecule can desorb instead, so this doesn't rank gases by how readily they react.", "rates": [{"celsius": 150, "log10_per_second": {"r²SCAN+rVV10": 2.5, "HSE06-D3(BJ)": 3.1, "rev-vdW-DF2": 3.5, "RPBE": null, "ωB97M-V": 2.3}, "spread_in_decades": 1.2}, {"celsius": 250, "log10_per_second": {"r²SCAN+rVV10": 4.3, "HSE06-D3(BJ)": 4.8, "rev-vdW-DF2": 5.2, "RPBE": null, "ωB97M-V": 4.2}, "spread_in_decades": 1.0}, {"celsius": 350, "log10_per_second": {"r²SCAN+rVV10": 5.6, "HSE06-D3(BJ)": 6.0, "rev-vdW-DF2": 6.3, "RPBE": null, "ωB97M-V": 5.4}, "spread_in_decades": 0.9}]}]}, "states": {"about": "All of these are r²SCAN+rVV10's, unless a key names another method. An atom's number is its place in the cell, and a bonded neighbour is any atom within about 1.3 times the sum of the covalent radii, which at a saddle can be a mere contact. Energies count from the surface before the step, with any arriving gas far away. An imaginary wavenumber is from DFT's curvature along a direction that the optimiser's model gave, so its size is a lower limit. A slab's gap and edges are those of the whole thin slab at its k-points, surface states and underside included, so they aren't the material's own. Where a molecule has no bound empty level, its LUMO is a state of its box. The dipole is the whole cell's, and is positive where its positive end is on top. A bond is called parted once it's over a fifth longer than at first, so its atoms can still be bonded neighbours.", "in_order": [{"state": "the surface before the step", "is": "a minimum", "bonded_neighbours_Å": {"Zr25": "F133 2.01, F110 2.03, F119 2.04, F124 2.05, F116 2.12, Cl160 2.32", "F143": "Zr24 1.88"}, "bader_charges_e": {"Zr25": 2.79, "F143": -0.66}, "gap_eV": {"r²SCAN+rVV10": 4.12, "HSE06-D3(BJ)": 5.16}, "band_edges_from_the_vacuum_eV": {"r²SCAN+rVV10": {"highest_filled": -9.34, "lowest_empty": -5.22}, "HSE06-D3(BJ)": {"highest_filled": -10.03, "lowest_empty": -4.87}}, "dipole_e_Å": 0.05}, {"state": "the arriving gas", "is": "a molecule of SiCl₄", "lengths_Å": {"Si161–Cl164": 2.02}, "bonded_neighbours_Å": {"Si161": "Cl165 2.02, Cl162 2.02, Cl163 2.02, Cl164 2.02", "Cl164": "Si161 2.02"}, "bader_charges_e": {"Si161": 3.03, "Cl164": -0.76}, "homo_lumo_gap_eV": {"r²SCAN+rVV10": 7.08, "HSE06-D3(BJ)": 7.89}}, {"state": "the path's start", "is": "a minimum", "energy_eV": -0.55, "lengths_Å": {"Cl164–Zr25": 3.04, "Si161–F143": 3.86, "Si161–Cl164": 2.09}, "bonded_neighbours_Å": {"Zr25": "F119 2.04, F133 2.04, F110 2.06, F124 2.07, F116 2.09, Cl160 2.33, Cl164 3.04", "F143": "Zr24 1.89", "Si161": "Cl162 2.00, Cl165 2.00, Cl163 2.01, Cl164 2.09", "Cl164": "Si161 2.09, Zr25 3.04"}, "bader_charges_e": {"Zr25": 2.79, "F143": -0.67, "Si161": 3.03, "Cl164": -0.75, "sum over the atoms from the gas": 0.07}, "gap_eV": {"r²SCAN+rVV10": 3.98, "HSE06-D3(BJ)": 5.0}, "dipole_e_Å": 0.42}, {"state": "the saddle", "is": "a saddle", "energy_eV": 0.31, "lengths_Å": {"Cl164–Zr25": 2.7, "Si161–F143": 1.84, "Si161–Cl164": 2.36}, "angles_deg": {"Si161–Cl164–Zr25": 125, "Cl164–Si161–F143": 78}, "imaginary_wavenumber_per_cm": 69, "bonded_neighbours_Å": {"Zr25": "F110 2.07, F133 2.08, F119 2.08, F124 2.10, F116 2.11, Cl160 2.33, Cl164 2.70", "F143": "Si161 1.84, Zr24 2.08", "Si161": "F143 1.84, Cl163 2.02, Cl162 2.05, Cl165 2.06, Cl164 2.36", "Cl164": "Si161 2.36, Zr25 2.70"}, "bader_charges_e": {"Zr25": 2.76, "F143": -0.83, "Si161": 3.02, "Cl164": -0.69}, "gap_eV": {"r²SCAN+rVV10": 2.83, "HSE06-D3(BJ)": 3.86}, "dipole_e_Å": 0.0}, {"state": "the path's end", "is": "a minimum", "energy_eV": -0.51, "lengths_Å": {"Cl164–Zr25": 2.46, "Si161–F143": 1.65, "Si161–Cl164": 3.64}, "bonded_neighbours_Å": {"Zr25": "F110 2.09, F116 2.14, F124 2.14, F119 2.15, F133 2.15, Cl160 2.34, Cl164 2.46", "F143": "Si161 1.65, Zr24 2.27", "Si161": "F143 1.65, Cl165 1.99, Cl163 1.99, Cl162 2.00", "Cl164": "Zr25 2.46"}, "bader_charges_e": {"Zr25": 2.73, "F143": -0.87, "Si161": 3.12, "Cl164": -0.65}, "gap_eV": {"r²SCAN+rVV10": 3.45, "HSE06-D3(BJ)": 4.45}, "dipole_e_Å": 0.48, "other_bonds_since_the_reactants": "Zr24–F143 parted"}, {"state": "the surface after the step", "is": "a minimum", "lengths_Å": {"Cl164–Zr25": 2.63}, "bonded_neighbours_Å": {"Zr25": "F110 2.08, F119 2.08, F116 2.11, F124 2.14, F133 2.19, Cl160 2.32, Cl164 2.63", "Cl164": "Zr25 2.63, Zr24 2.79"}, "bader_charges_e": {"Zr25": 2.75, "Cl164": -0.66}, "gap_eV": {"r²SCAN+rVV10": 3.83, "HSE06-D3(BJ)": 4.86}, "band_edges_from_the_vacuum_eV": {"r²SCAN+rVV10": {"highest_filled": -9.09, "lowest_empty": -5.26}, "HSE06-D3(BJ)": {"highest_filled": -9.77, "lowest_empty": -4.91}}, "dipole_e_Å": 0.02, "other_bonds_since_the_reactants": "Zr24–Cl164 formed"}, {"state": "the leaving gas", "is": "a molecule of SiCl₃F", "lengths_Å": {"Si161–F143": 1.57}, "bonded_neighbours_Å": {"F143": "Si161 1.57", "Si161": "F143 1.57, Cl162 2.01, Cl165 2.01, Cl163 2.01"}, "bader_charges_e": {"F143": -0.86, "Si161": 3.14}, "homo_lumo_gap_eV": {"r²SCAN+rVV10": 7.46, "HSE06-D3(BJ)": 8.19}}]}, "structures": {"about": "Positions in Å of the reacting groups and the atoms that hold them, with the vacuum along +z. The minima and saddles are r²SCAN+rVV10's. The slab is periodic in its plane, so two bonded atoms may be printed a cell apart.", "the path's start": "Zr24 13.79 15.76 17.91; Zr25 15.18 11.87 17.91; F110 17.06 11.06 18.19; F116 16.04 12.87 16.29; F119 13.28 11.63 17.20; F124 15.26 10.34 16.52; F133 14.34 13.71 18.21; F143 14.78 16.14 19.48; Cl160 14.63 11.05 20.02; Si161 17.44 13.88 21.12; Cl162 18.74 15.35 21.49; Cl163 15.67 14.19 22.01; Cl164 17.11 13.93 19.05; Cl165 18.17 12.07 21.57", "the saddle": "Zr24 13.85 15.78 17.91; Zr25 15.21 11.91 17.91; F110 17.03 10.96 18.17; F116 15.98 12.87 16.20; F119 13.29 11.64 17.15; F124 15.28 10.37 16.49; F133 14.20 13.72 18.08; F143 15.45 15.81 19.23; Cl160 14.51 10.96 19.92; Si161 16.44 15.24 20.68; Cl162 16.60 17.23 21.11; Cl163 14.89 14.35 21.62; Cl164 16.97 13.62 19.04; Cl165 18.18 14.63 21.58", "the path's end": "Zr24 13.85 15.78 17.89; Zr25 15.29 11.94 17.94; F110 16.99 10.76 18.25; F116 15.91 12.86 16.11; F119 13.30 11.69 17.16; F124 15.30 10.39 16.47; F133 14.17 13.78 18.12; F143 15.43 16.16 19.47; Cl160 14.44 11.03 19.92; Si161 15.67 16.10 21.10; Cl162 14.65 17.67 21.80; Cl163 14.93 14.37 21.75; Cl164 16.93 13.53 18.85; Cl165 17.64 16.27 21.36"}, "run_times": ["search for low forms with the learned potential PET-MAD and D3(BJ), 4 runs (155 to 160 atoms): 1,865 to 4,653 s each on 16 vCPUs (AMD EPYC, Intel Xeon).", "r²SCAN+rVV10 relaxation, with the learned potential PET-MAD choosing the steps, 16 runs (160 to 165 atoms): 53 to 644 s each on 16 vCPUs (AMD EPYC, AMD EPYC 9755, Intel Xeon).", "r²SCAN+rVV10 single point, with a search for lower electronic states, 19 runs (160 to 165 atoms): 111 to 426 s each on 16 vCPUs (AMD EPYC, AMD EPYC 9755, Intel Xeon).", "search for a molecule's low forms with the learned potential OrbMol-v2, 2 runs (5 atoms): 13 to 18 s each on 8 vCPUs (AMD EPYC).", "search for the step's paths with the learned potential PET-MAD and D3(BJ) (165 atoms): 9,183 s on 16 vCPUs (AMD EPYC).", "r²SCAN+rVV10 relaxation of a molecule in the DFT code, with the learned potential PET-MAD choosing the steps, 3 runs (5 atoms): 16 to 29 s each on 8 vCPUs (AMD EPYC).", "r²SCAN+rVV10 single point of a molecule in the DFT code, with a search for lower electronic states, 5 runs (5 atoms): 22 to 35 s each on 8 vCPUs (AMD EPYC).", "r²SCAN+rVV10 search for saddles and their ends in the DFT code, with the learned potential PET-MAD choosing the steps (165 atoms): 2,853 s on 16 vCPUs (Intel Xeon).", "rev-vdW-DF2 single point of a molecule in the DFT code, with a search for lower electronic states, 4 runs (5 atoms): 15 to 26 s each on 8 vCPUs (AMD EPYC).", "RPBE single point of a molecule in the DFT code, with a search for lower electronic states, 4 runs (5 atoms): 8 to 12 s each on 8 vCPUs (AMD EPYC).", "HSE06-D3(BJ) single point of a molecule in the DFT code, with a search for lower electronic states, 4 runs (5 atoms): 16 to 29 s each on 8 vCPUs (AMD EPYC).", "ωB97M-V single point of a molecule in the DFT code, with a search for lower electronic states, 4 runs (5 atoms): 55 to 99 s each on 8 vCPUs (AMD EPYC).", "rev-vdW-DF2 single point, with a search for lower electronic states, 4 runs (160 atoms): 52 to 94 s each on 16 vCPUs (AMD EPYC).", "RPBE single point, with a search for lower electronic states, 4 runs (160 atoms): 39 to 81 s each on 16 vCPUs (AMD EPYC, Intel Xeon 6975P-C).", "HSE06-D3(BJ) single point, with a search for lower electronic states (160 atoms): 27 s on one H100.", "ωB97M-V single point, with a search for lower electronic states (160 atoms): 62 s on one H100.", "rev-vdW-DF2 single points on 4 structures in the DFT code, with a search for lower electronic states (165 atoms): 369 s on 16 vCPUs (Intel Xeon).", "RPBE single points on 4 structures in the DFT code, with a search for lower electronic states (165 atoms): 601 s on 16 vCPUs (Intel Xeon).", "HSE06-D3(BJ) single points on 4 structures in the DFT code, with a search for lower electronic states (165 atoms): 103 s on one H100.", "ωB97M-V single points on 4 structures in the DFT code, with a search for lower electronic states (165 atoms): 278 s on one H100.", "r²SCAN+rVV10 force constants by finite differences in the DFT code, 5 runs (160 to 165 atoms): 925 to 3,520 s each on 16 vCPUs (AMD EPYC, Intel Xeon).", "r²SCAN+rVV10 force constants by finite differences in the DFT code, 2 runs (5 atoms): 74 to 100 s each on 8 vCPUs (AMD EPYC).", "search for bound states with the learned potential PET-MAD and D3(BJ) (165 atoms): 386 s on 16 vCPUs (Intel Xeon).", "search for low forms with the learned potential PET-MAD and D3(BJ), 2 runs (155 to 160 atoms): 2,904 to 3,748 s each on 32 vCPUs (AMD EPYC).", "HSE06-D3(BJ) single point, with a search for lower electronic states, 2 runs (160 atoms): 22 to 23 s each on one H200.", "ωB97M-V single point, with a search for lower electronic states, 2 runs (160 atoms): 59 to 68 s each on one H200.", "HSE06-D3(BJ) single point, with a search for lower electronic states (160 atoms): 834 s on 16 vCPUs (AMD EPYC).", "ωB97M-V single point, with a search for lower electronic states (160 atoms): 3,132 s on 16 vCPUs (AMD EPYC).", "r²SCAN+rVV10 relaxation of a molecule in the DFT code, with the learned potential OrbMol-v2 choosing the steps, 2 runs (5 atoms): 16 to 17 s each on 16 vCPUs (AMD EPYC)."]}